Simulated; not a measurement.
{"formula": "Sr3Co(CN)3", "space_group": "P6_3/m", "property": "relaxed structure and formation energy", "method": {"name": "r²SCAN", "program": "dft", "known_error": "On compounds other than oxides and halides in our tests, it missed measured formation enthalpies by 0.06 eV per atom and volumes by 1.6% on average. Its competing phases and elements may have used one too. Put on one zero, their energies agreed within 0.13 meV per atom in nine of ten, but about one magnetic run in fifty ended in another state."}, "notes": ["A learned potential took the relaxation's first steps, and DFT finished it. No distortion of lower symmetry was looked for, except any that an order of spins or orbitals brings, so the crystal may be unstable against one.", "The hull is built from a list of measured and predicted phases of these elements, in the same method. Most of those were relaxed by a learned potential and then loosely by DFT, which in a few left the potential's cell as it was.", "In our tests the cohesive energies of 22 transition metals missed by 0.4 eV per atom on average, and a compound carries its elements' errors in proportion.", "Our list of phases has no other structure of this formula, so none was compared.", "The gap in r²SCAN is typically 20 to 30% too narrow, by our tests."], "values": {"formation_energy_eV_per_atom": -0.733, "energy_above_hull_meV_per_atom": 0, "cohesive_energy_eV_per_atom": 5.47, "band_gap_eV": 1.24, "gap_is_direct": false, "least_direct_gap_eV": 1.63, "density_g_per_cm3": 3.78, "volume_Å3_per_atom": 17.58, "magnetic_order": "none", "dimensions_of_bonding": 3, "is_polar": false, "nearest_neighbours_Å": {"C–N": 1.24, "Co–C": 1.74, "Sr–N": 2.55}, "neighbours": {"Sr": "4 N (1 at 2.55, 2 at 2.75 and 1 at 2.99 Å) and 4 C (2 at 2.79, 1 at 2.80 and 1 at 2.93 Å) [1 more N at 3.31 Å]", "Co": "3 C at 1.74 Å [CoC₃ trigonal plane]", "C": "1 N at 1.24 Å, 1 Co at 1.74 Å (N–C–Co 177°) and 4 Sr (2 at 2.79, 1 at 2.80 and 1 at 2.93 Å)", "N": "1 C at 1.24 Å and 4 Sr (1 at 2.55, 2 at 2.75 and 1 at 2.99 Å)"}, "shortest_distances_of_other_pairs_Å": {"Sr–Co": 3.31}, "lowest_mixture_of_other_formulas": [{"formula": "SrCN2", "space_group": "Pnma", "share_of_atoms": 0.4, "formation_energy_eV_per_atom": -0.982, "structure_is_from": "the Materials Project"}, {"formula": "Sr2C3", "space_group": "C2/m", "share_of_atoms": 0.286, "formation_energy_eV_per_atom": -0.172, "structure_is_from": "our own calculations"}, {"formula": "Sr6Co(CN2)2N3", "space_group": "P2_12_12", "share_of_atoms": 0.229, "formation_energy_eV_per_atom": -0.862, "structure_is_from": "the Materials Project"}, {"formula": "Co", "share_of_atoms": 0.086}], "energy_above_that_mixture_meV_per_atom": -94}, "structure": {"cell": {"a": 8.68, "c": 5.389}, "sites": [["Sr", "6h", 0.372, 0.0655, 0.25], ["Co", "2c", "1/3", "2/3", 0.25], ["C", "6h", 0.1492, 0.6957, 0.25], ["N", "6h", 0.0236, 0.7248, 0.25]], "relaxed_in": "r²SCAN", "before_relaxation": {"source": "a calculated one from the Materials Project", "space_group": "P6_3/m", "cell": {"a": 8.716, "c": 5.433}, "sites": [["Sr", "6h", 0.3728, 0.0654, 0.25], ["Co", "2c", "1/3", "2/3", 0.25], ["C", "6h", 0.1485, 0.6971, 0.25], ["N", "6h", 0.0231, 0.7275, 0.25]]}}, "notes_on_the_results": {"notes": ["Through its 4 N, Sr shares edges with 4 Sr, and corners with 4 Sr (Sr–N–Sr 138 to 157°). That count leaves out Co and C.", "The formation energy is relative to fcc Sr (ferromagnetic in r²SCAN, unlike the real metal; the moments lower that metal by about 8 meV per Sr atom), ferromagnetic fcc Co (lower in r²SCAN than its usual form), graphite and N₂ molecules.", "The relaxed crystal is itself among the listed phases, one from the Materials Project, and the Materials Project or the COD lists a sample in its space group.", "No moments survive from a start with parallel spins.", "The band gap is indirect, from H to Γ. The least direct gap lies at Γ."]}, "run_times": {"relaxation_and_ground_state": ["r²SCAN single point, 3 runs (20 atoms): from 10 s (175 k-points) to 14 s (45 k-points, spin-polarised) on 4 vCPUs (AMD EPYC), summing to 38 s.", "r²SCAN relaxation (20 atoms, 45 k-points, 6 steps): 9 s on 16 vCPUs (AMD EPYC).", "r²SCAN single point with band energies, 3 runs (20 atoms, 45 k-points): from 8 s (bands at 31 k-points) to 10 s (bands at 30 k-points) on 16 vCPUs (AMD EPYC), summing to 28 s.", "Together these used 12 vCPU-minutes."]}}